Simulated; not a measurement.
{"formula": "Li10AuN3", "space_group": "P-6m2", "property": "band gap", "method": {"name": "HSE06, without phonons or spin–orbit coupling, but for the values that name the coupling", "program": "dft", "known_error": "In our tests on 27 semiconductors to which it gave under 1 eV, HSE06 missed the measured gap by 0.2 eV on average."}, "notes": ["HSE06's band edges were sought on its k-mesh, at points where the ground state's bands lie at or near their edges, and where its own levels pointed to a narrower gap. So a place that symmetry doesn't fix is usually taken from those bands, and is only rough.", "The change that spin–orbit coupling makes to the gap is from HSE06 made self-consistent with it.", "In our tests on 16 gaps under 4 eV, HSE06 with the coupling was 0.2 eV narrower than measured on average, and it can be 1 eV narrower in an ionic crystal.", "Coordinates of k are in the reciprocal axes of the conventional cell."], "values": {"band_gap_eV": 0.82, "gap_type": "indirect", "valence_top_at": "near k = (0.33, 0.33, 0.34)", "conduction_bottom_at": "A", "least_direct_gap_eV": 0.95, "least_direct_gap_at": "A", "band_gap_with_spin_orbit_eV": 0.73, "least_direct_gap_with_spin_orbit_eV": 0.86}, "structure": {"cell": {"a": 7.305, "c": 3.822}, "sites": [["Li", "1a", 0, 0, 0], ["Li", "3j", 0.1667, 0.8333, 0], ["Li", "3j", 0.5519, 0.4481, 0], ["Li", "3k", 0.8411, 0.1589, 0.5], ["Au", "1d", "1/3", "2/3", 0.5], ["N", "3j", 0.8422, 0.1578, 0]], "relaxed_in": "r²SCAN", "starting_structure": "a calculated one, made by putting other elements into a structure from the Materials Project or the Crystallography Open Database and relaxing it with the learned potential PET-OMat"}, "ground_state": {"method": "r²SCAN", "program": "dft", "energy_above_hull_meV_per_atom": 8, "band_gap_eV": 0.49, "band_gap_with_spin_orbit_eV": 0.38, "magnetic_order": "none"}, "run_times": {"this_property": ["HSE06 single point with band energies, 2 runs (14 atoms): 10 s (45 k-points, bands at 2 k-points) and 39 s (112 k-points, bands at 5 k-points) on 16 vCPUs (Intel Xeon).", "HSE06+SOC single point with band energies (14 atoms, 45 k-points, bands at 2 k-points): 2.9 min on 16 vCPUs (Intel Xeon).", "Together these used 59 vCPU-minutes."]}}